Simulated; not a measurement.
{"material": "amorphous Si₅₂Al₃₀B₁₀Ba₈ oxide", "family": "silicate glasses and oxynitrides", "design": {"base": "Si", "second": "Ba", "second_percent": 8, "third": "B", "third_percent": 10, "fourth": "Al", "fourth_percent": 30, "nitrogen": 0}, "nominal_atomic_percent": {"Al": 11.03, "B": 3.68, "Ba": 2.94, "O": 63.24, "Si": 19.12}, "method": "One cell of this glass, which learned potentials quenched from the melt and DFT then relaxed. One cell's values scatter about the glass's. Springs kept the hot anions from pairing. So fast a quench leaves more disorder than a real glass has, and the composition may really crystallise or unmix. VASP then calculated the cells in r²SCAN+rVV10 at one k-point, without spin. A cell counts as relaxed if no force is over 0.15 eV/Å. A learned potential proposes how the ions follow a strain or a field, and directions in which it slides are pinned. That can leave one cell's modulus a fifth too high. The moduli are Voigt's averages, an upper bound. Neighbours are counted within 1.32 times the cation's usual distance to its three nearest anions, and their means are over the cations. The mean bond length averages each kind of bond's median. The formation energy is from the elements' crystals and molecules, whose runs had their own cutoff and k-meshes, with no correction. The electrons' responses are plain r²SCAN's. The spectrum is of independent electrons on a finer mesh, with the empty bands raised by HSE06's shift. Tauc's line is fitted where α is 30,000 to 200,000 per cm, and no gap is given where it ends well below the cells' lowest transitions. The index is at 633 nm, from ε∞ in a finite field, with that spectrum's dispersion.", "check_against_measurements": {"summary": "Against measurements on dense films and bulk glasses of oxides and oxynitrides, this method's mean error, and its root-mean-square error in a change, were: density 1% low and 5% (45 cases); Young's modulus 18% low and 21% (29 cases); index 1% high and 3% (34 cases); dielectric constant κ 3% low and 37% (76 cases); Tauc gap 13% low and 23% (31 cases, and 1 with no value). Over amorphous materials of all sorts, they were 1% high and 2% for 50 bond lengths, and 1% high and 13% for 53 coordination numbers. No formation energy or thermal conductivity was compared.", "properties": {"density": {"bar": "met", "least_change_taken_as_resolved": "12%"}, "Young's modulus": {"bar": "missed, with an error in a change of 21% (23% among films), against a bar of 11% and 64% for predicting no change", "least_change_taken_as_resolved": "26%"}, "refractive index": {"bar": "missed, with an error in a change of 4.1% among films, against a bar of 3.5% and 19% for predicting no change", "least_change_taken_as_resolved": "7%"}, "dielectric constant κ": {"bar": "missed, with an error in a change of 37% (45% among films), against a bar of 15% and 90% for predicting no change", "least_change_taken_as_resolved": "57%"}, "Tauc gap": {"bar": "missed, with an error in a change of 23%, against a bar of 9% and 39% for predicting no change", "least_change_taken_as_resolved": "26%"}, "mean bond length": {"bar": "missed, with an error in a change of 2.7% among films, against a bar of 2% and 22% for predicting no change", "least_change_taken_as_resolved": "4%"}, "mean coordination number": {"bar": "missed, with an error in a change of 13% (15% among films), against a bar of 10% and 69% for predicting no change", "least_change_taken_as_resolved": "17%"}}}, "atoms_in_the_cell": {"Al": 10, "B": 4, "Ba": 3, "O": 62, "Si": 19}, "density_g_per_cm3": 2.638, "youngs_modulus_gpa": 57.418, "mean_coordination": 4.194, "mean_bond_length_angstrom": 1.809, "formation_energy_ev_per_atom": -3.04, "bulk_modulus_gpa": 40.121, "shear_modulus_gpa": 22.758, "failures": [], "structure_from_the_learned_potential": {"cubic_cell_side_angstrom": 11.29, "positions_angstrom": {"Al": [[5.158, 0.672, 6.564], [8.443, 4.382, 0.791], [1.557, 4.827, 10.192], [10.201, 11.098, 9.054], [5.93, 3.6, 2.562], [3.631, 2.851, 4.81], [6.447, 8.471, 1.788], [3.639, 9.33, 8.177], [7.365, 5.813, 3.334], [8.546, 7.474, 8.744]], "B": [[10.144, 1.518, 4.766], [8.824, 7.134, 1.311], [5.353, 1.39, 2.86], [4.639, 5.491, 4.569]], "Ba": [[10.257, 0.63, 1.002], [7.807, 9.578, 6.103], [4.572, 1.661, 11.082]], "O": [[0.905, 2.489, 1.555], [7.315, 4.131, 10.809], [7.646, 9.003, 8.899], [1.329, 11.093, 6.165], [2.409, 8.282, 2.163], [6.375, 10.986, 10.166], [5.958, 4.435, 8.511], [6.642, 8.792, 0.118], [0.062, 7.88, 2.949], [7.449, 6.367, 9.422], [10.439, 10.291, 7.529], [0.728, 3.721, 9.179], [3.745, 8.48, 6.689], [4.956, 7.674, 1.973], [2.087, 2.774, 4.043], [10.78, 6.671, 5.225], [10.032, 0.289, 5.368], [0.674, 8.221, 0.115], [3.321, 8.117, 11.126], [9.679, 4.799, 6.569], [8.225, 6.164, 4.759], [5.706, 11.009, 5.183], [7.546, 4.347, 2.335], [5.499, 2.418, 6.745], [10.597, 2.437, 7.395], [11.008, 9.225, 5.19], [5.017, 9.036, 9.159], [0.537, 10.269, 1.834], [3.932, 9.324, 4.22], [5.713, 5.152, 3.692], [4.794, 3.819, 1.255], [10.28, 10.046, 10.45], [8.658, 0.585, 9.106], [7.976, 3.044, 7.386], [8.863, 7.291, 7.011], [4.434, 6.822, 4.77], [9.211, 5.945, 0.896], [11.009, 1.634, 3.716], [6.38, 2.007, 9.173], [3.121, 4.043, 10.607], [9.406, 8.306, 0.885], [1.854, 1.794, 7.825], [9.376, 2.567, 5.167], [3.497, 1.353, 5.771], [0.001, 1.106, 9.53], [4.992, 2.445, 3.718], [9.815, 3.308, 0.829], [2.126, 9.058, 9.054], [3.917, 4.522, 5.134], [0.004, 4.212, 2.923], [7.715, 7.232, 2.217], [6.271, 1.816, 1.972], [6.462, 9.555, 3.18], [3.228, 5.914, 1.211], [0.62, 4.972, 0.355], [4.687, 0.195, 2.817], [5.215, 5.698, 10.718], [6.546, 0.033, 7.532], [10.045, 7.54, 9.626], [1.908, 7.74, 4.918], [3.686, 11.112, 7.61], [1.806, 6.458, 9.652]], "Si": [[0.46, 2.309, 8.551], [9.371, 6.23, 5.89], [2.023, 7.928, 10.184], [5.169, 10.277, 3.844], [6.519, 5.183, 9.873], [3.477, 8.076, 5.179], [7.091, 0.536, 8.97], [2.482, 0.69, 6.86], [4.089, 4.901, 0.29], [6.39, 9.318, 9.919], [0.344, 7.849, 4.556], [10.353, 8.494, 10.839], [9.396, 3.229, 6.668], [11.258, 3.905, 1.284], [11.097, 10.546, 6.097], [6.439, 3.044, 7.877], [0.778, 2.787, 3.196], [0.908, 8.758, 1.849], [3.54, 7.504, 1.319]]}}, "structure_relaxed_by_dft": {"cubic_cell_side_angstrom": 11.231, "positions_angstrom": {"Al": [[5.128, 0.663, 6.546], [8.426, 4.354, 0.743], [1.552, 4.824, 10.07], [10.119, 11.108, 9.048], [5.902, 3.561, 2.51], [3.67, 2.829, 4.827], [6.432, 8.413, 1.785], [3.637, 9.286, 8.145], [7.32, 5.761, 3.294], [8.527, 7.473, 8.694]], "B": [[10.092, 1.512, 4.739], [8.813, 7.097, 1.306], [5.346, 1.368, 2.836], [4.629, 5.459, 4.545]], "Ba": [[10.153, 0.616, 1.077], [7.794, 9.569, 6.078], [4.346, 1.512, 11.051]], "O": [[0.936, 2.468, 1.54], [7.335, 4.141, 10.672], [7.67, 9.028, 8.861], [1.321, 10.967, 6.154], [2.406, 8.172, 2.194], [6.301, 10.943, 10.137], [5.926, 4.485, 8.412], [6.636, 8.748, 0.123], [0.033, 7.873, 2.943], [7.375, 6.431, 9.375], [10.326, 10.297, 7.521], [0.703, 3.76, 9.03], [3.693, 8.43, 6.666], [4.964, 7.579, 1.977], [2.147, 2.808, 4.006], [10.704, 6.564, 5.173], [9.98, 0.259, 5.3], [0.698, 8.194, 0.126], [3.332, 8.097, 11.105], [9.568, 4.743, 6.582], [8.14, 6.082, 4.747], [5.685, 10.95, 5.168], [7.511, 4.311, 2.276], [5.375, 2.423, 6.718], [10.496, 2.365, 7.335], [10.896, 9.119, 5.231], [5.033, 8.955, 9.085], [0.626, 10.249, 1.824], [3.89, 9.28, 4.201], [5.67, 5.116, 3.623], [4.754, 3.718, 1.201], [10.253, 10.032, 10.418], [8.591, 0.679, 9.196], [7.869, 2.954, 7.352], [8.821, 7.263, 6.969], [4.423, 6.795, 4.734], [9.198, 5.911, 0.88], [11.002, 1.661, 3.735], [6.233, 2.034, 9.164], [3.089, 3.996, 10.491], [9.387, 8.283, 0.895], [1.832, 1.804, 7.722], [9.264, 2.525, 5.124], [3.471, 1.281, 5.693], [0.04, 1.132, 9.495], [5.007, 2.425, 3.701], [9.785, 3.266, 0.811], [2.139, 9.088, 9.061], [3.947, 4.497, 5.163], [0.037, 4.217, 2.886], [7.704, 7.188, 2.213], [6.261, 1.773, 1.937], [6.434, 9.508, 3.165], [3.21, 5.836, 1.191], [0.631, 4.939, 0.3], [4.645, 0.186, 2.798], [5.186, 5.657, 10.662], [6.539, 0.092, 7.516], [10.025, 7.516, 9.576], [1.877, 7.672, 4.898], [3.681, 11.061, 7.595], [1.836, 6.463, 9.58]], "Si": [[0.448, 2.317, 8.469], [9.295, 6.165, 5.868], [2.035, 7.919, 10.155], [5.134, 10.223, 3.832], [6.489, 5.197, 9.789], [3.442, 8.022, 5.154], [7.026, 0.6, 8.978], [2.468, 0.661, 6.807], [4.061, 4.825, 0.254], [6.387, 9.28, 9.866], [0.313, 7.774, 4.549], [10.325, 8.478, 10.787], [9.284, 3.172, 6.635], [11.228, 3.881, 1.252], [11.017, 10.47, 6.088], [6.331, 3.046, 7.846], [0.828, 2.799, 3.182], [0.935, 8.722, 1.864], [3.54, 7.418, 1.335]]}}, "run_times": ["melt and quench on the learned potential PET-MAD-S 1.6 (with VASP's single points, to correct its pressure), 6 runs (98 to 103 atoms): 4,525 to 13,318 s each on 4 vCPUs (AMD EPYC, Intel Xeon).", "r²SCAN+rVV10 relaxation in VASP, 6 runs (98 to 103 atoms): 384 to 1,438 s each on 16 vCPUs (AMD EPYC).", "r²SCAN response to a field in VASP, 4 runs (98 to 103 atoms): 1,039 to 2,232 s each on 16 vCPUs (AMD EPYC, Intel Xeon).", "r²SCAN+rVV10 force constants in VASP, 4 runs (98 to 103 atoms): 396 to 700 s each on 16 vCPUs (AMD EPYC, Intel Xeon).", "r²SCAN+rVV10 elastic constants in VASP, 6 runs (98 to 103 atoms): 959 to 1,505 s each on 16 vCPUs (AMD EPYC, Intel Xeon).", "HSE06 levels in VASP, 4 runs (98 to 103 atoms): 133 to 305 s each on 16 vCPUs (AMD EPYC, Intel Xeon).", "r²SCAN optical spectrum in VASP, 4 runs (98 to 103 atoms): 507 to 949 s each on 16 vCPUs (AMD EPYC, Intel Xeon).", "r²SCAN response to a field in VASP (again, by damped steps, as the Born charges had missed their sum rule), 2 runs (98 to 103 atoms): 1,783 to 2,936 s each on 16 vCPUs (AMD EPYC, Intel Xeon)."]}